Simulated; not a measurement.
{"formula": "GeIrTe", "space_group": "P2_1/c", "property": "relaxed structure and formation energy", "method": {"name": "r²SCAN", "program": "our DFT code", "known_error": "On compounds other than oxides and halides in our tests, it missed measured formation enthalpies by 0.06 eV per atom and volumes by 1.6% on average. Its competing phases and elements may have used any of our builds. Put on one zero, their energies agreed within 0.13 meV per atom in nine of ten, but about one magnetic run in fifty ended in another state."}, "notes": ["A learned potential took the relaxation's first steps, and DFT finished it. No distortion of lower symmetry was looked for, except any that an order of spins or orbitals brings, so the crystal may be unstable against one.", "The values with spin–orbit coupling rest on a further run, with no atom moved. All the others leave it out. In our tests on six compounds, our DFT code and VASP differed by 0.01 eV per atom on average in the coupling's effect on the formation energy.", "The hull is built from a list of measured and predicted phases of these elements, in the same method. Most of those were relaxed by a learned potential and then loosely by DFT, which in a few left the potential's cell as it was.", "In our tests the cohesive energies of 22 transition metals missed by 0.4 eV per atom on average, and a compound carries its elements' errors in proportion.", "The formation energy is relative to diamond Ge, fcc Ir and trigonal Te."], "caution": "Some of these results are doubtful; see the notes after them.", "values": {"formation_energy_eV_per_atom": -0.451, "energy_above_hull_meV_per_atom": 0, "cohesive_energy_eV_per_atom": 4.88, "band_gap_eV": 0.94, "gap_is_direct": false, "least_direct_gap_eV": 1.27, "density_g_per_cm3": 10.72, "volume_Å3_per_atom": 20.26, "magnetic_order": "none", "formation_energy_with_spin_orbit_eV_per_atom": -0.432, "band_gap_with_spin_orbit_eV": 0.94, "least_direct_gap_with_spin_orbit_eV": 1.31, "dimensions_of_bonding": 3, "is_polar": false, "nearest_neighbours_Å": {"Ge–Ir": 2.44, "Ir–Te": 2.68}, "neighbours": {"Ge": "3 Ir (1 at 2.44, 1 at 2.45 and 1 at 2.48 Å) and 2 Te at 2.74 and 3.35 Å [3 more Te at 3.53 to 3.54 Å]", "Ir": "3 Ge (1 at 2.44, 1 at 2.45 and 1 at 2.48 Å), 3 Te (1 at 2.68 and 2 at 2.69 Å) and 1 Ir at 2.99 Å", "Te": "3 Ir (1 at 2.68 and 2 at 2.69 Å) and 2 Ge at 2.74 and 3.35 Å [TeIr₃Ge tetrahedron, angles 97 to 121°]"}, "shortest_distances_of_other_pairs_Å": {"Ge–Ge": 3.5}, "lowest_mixture_of_other_formulas": [{"formula": "Ge3Ir2Te3", "space_group": "R-3", "share_of_atoms": 0.533, "formation_energy_eV_per_atom": -0.399, "structure_is_from": "Alexandria"}, {"formula": "IrGe", "space_group": "Pnma", "share_of_atoms": 0.267, "formation_energy_eV_per_atom": -0.335, "structure_is_from": "the Materials Project"}, {"formula": "IrTe2", "space_group": "Pnma", "share_of_atoms": 0.2, "formation_energy_eV_per_atom": -0.346, "structure_is_from": "the Materials Project"}], "energy_above_that_mixture_meV_per_atom": -80}, "structure": {"cell": {"a": 6.438, "b": 6.381, "c": 6.502, "beta": 114.48}, "sites": [["Ge", "4e", 0.1467, 0.1492, 0.3328], ["Ir", "4e", 0.2194, 0.0087, 0.7076], ["Te", "4e", 0.3404, 0.6218, 0.6352]], "relaxed_in": "r²SCAN", "before_relaxation": {"source": "a calculated one from the Alexandria database", "space_group": "P2_1/c", "cell": {"a": 6.48, "b": 6.429, "c": 6.556, "beta": 114.6}, "sites": [["Ge", "4e", 0.1468, 0.1504, 0.3324], ["Ir", "4e", 0.2202, 0.008, 0.7068], ["Te", "4e", 0.3401, 0.6225, 0.6339]]}}, "notes_on_the_results": {"notes": ["Through its 3 Te, Ir shares an edge with 1 Ir, and corners with 4 Ir (Ir–Te–Ir 119 to 121°). That count leaves out Ge.", "Learned potentials relaxed some other structures of this formula and put them higher, and DFT didn't calculate them, so one may still be lower. The nearest is in space group Pbca, and is estimated to lie about 10 meV per atom higher.", "The relaxed crystal is itself among the listed phases, one from Alexandria.", "No moments survive from a start with parallel spins.", "The band gap is indirect, from a point near k = (0.08, 0, 0.37) to the zone-boundary point k = (0.5, 0.5, −0.5). The least direct gap lies at a point near k = (0.44, 0.47, −0.56). Here k is in the reciprocal axes of the conventional cell.", "Without spin–orbit coupling, a narrow gap in r²SCAN of a compound of Sb, Te, Hg or Tl can be too wide as well as too narrow."]}, "run_times": {"relaxation_and_ground_state": ["The learned potential PET-MAD, first guess at the structure, which DFT may not use (12 atoms): 11 s on 4 vCPUs (Intel Xeon).", "Our DFT code, r²SCAN single point, 3 runs (12 atoms): from 12 s (48 k-points) to 30 s (180 k-points) on 4 vCPUs (AMD EPYC), summing to 62 s.", "Our DFT code, r²SCAN relaxation (12 atoms, 40 k-points, 6 steps): 22 s on 4 vCPUs (AMD EPYC).", "Our DFT code, r²SCAN single point with band energies, 2 runs (12 atoms, 96 k-points): 10 s (bands at 49 k-points) and 19 s (bands at 181 k-points) on 16 vCPUs (AMD EPYC).", "Our DFT code, r²SCAN single point with band energies, 4 runs (12 atoms, 96 k-points): from 15 s (bands at 10 k-points) to 21 s (bands at 17 k-points) on 4 vCPUs (AMD EPYC), summing to 71 s.", "Our DFT code, r²SCAN+SOC single point with band energies (12 atoms, 48 k-points, bands at 16 k-points): 21 s on 16 vCPUs (AMD EPYC).", "Together these used 24 vCPU-minutes."]}}